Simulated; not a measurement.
{"reaction": "TaO(OMe)3 → TaO(OMe)2 + OMe", "what": "Loss of OMe from trimethoxooxotantalum as a radical, in the gas", "ligands": {"OMe": "methoxo"}, "about": "Each species is calculated as one uncharged molecule in vacuum, in its lowest form found, whatever its form in a real solid, liquid or vapour. Molecules are chosen to fill series, and some have never been made.", "series": ["Loss of OMe from MO(OMe)3 as a radical, in the gas", "Loss of X from Ta(O)X3 as a radical, in the gas", "Loss of OMe from Ta(OMe)3Z (Z doubly bound) as a radical, in the gas"], "method": {"program": "The DFT code, in Gaussian basis sets, with all electrons and scalar relativity (X2C).", "structures": "Shapes, conformers and spins were searched with the learned potential OrbMol-v2. The lowest few of each spin were then relaxed in PBE0-D3(BJ), which also gave the harmonic vibrations. That used x2c-TZVPPall on C and H, and the energies' basis on other atoms.", "energies": "Single points on those structures, each with a search for lower electronic states, in x2c-TZVPPall (quadruple zeta from K on) with added diffuse functions, and with no counterpoise correction. Open shells are unrestricted, and so is a singlet where that lowers it. Each species has the spin that is lowest in ωB97M-V, which is the main method. ωB97M(2) is a double hybrid. Its second-order term can fail badly for a partly filled d shell, above all in the first row.", "CCSD(T)": "On restricted Hartree–Fock orbitals, in x2c-TZVPPall, plus MP2's change on going to x2c-QZVPPall with added diffuse functions. Hf to Hg instead have cc-pwCVTZ-PP and cc-pwCVQZ-PP, with core potentials. The valence is correlated, with any shells just under it, and the rest is frozen. It isn't extrapolated to a complete basis.", "thermal_terms": "An ideal gas at 1 bar, of rigid rotors with PBE0-D3(BJ)'s unscaled harmonic vibrations. The entropy of modes under about 100 cm⁻¹ is damped by Grimme's formula. Only one conformer counts, so entropies and free energies of floppy molecules are rough. All the methods share these terms, and the spin–orbit shift.", "charges_and_bond_orders": "Intrinsic charges and spin populations come from the DFT code's own form of intrinsic atomic orbitals, and bond orders are Wiberg–Mayer indices in similar orbitals.", "spin_orbit_coupling": "Its shift is that of self-consistent two-component PBE0, in a triple-zeta basis with spin–orbit core potentials on heavy atoms. A light degenerate radical has its first-order lowering instead, and a free F, Cl or Br atom has its hydride's shift plus that lowering (an atom's from the DFT code's built-in PBE atom)."}, "check_against_measurements": "This reaction counts as unchecked, as the check had too few cases like it. On 30 measured transition metals' bond enthalpies (nearly all to F, Cl or methyl, and none of them to Zr or Hf), ωB97M-V is off by a mean of 18 kJ/mol (4.8%), and passes the marks that were set beforehand.", "check_of_the_search": "Of 139 random reactions that were searched again, with 2.5 times the effort and other random starts, 0 of 263 species and 2 of 32 saddles came out over 4 kJ/mol lower. The largest fall in a barrier was 41 kJ/mol (13%). The reaction enthalpies moved by a mean of 0.1 kJ/mol (0.04%). That leaves out 1 whose repeat hadn't ended.", "products_less_reactants": {"enthalpy_at_298_K_kJ_per_mol": {"ωB97M-V": 471.0, "PBE0-D3(BJ)": 458.0, "r²SCAN-D4": 459.4, "ωB97M(2)": 478.1, "CCSD(T)": 483.5}, "agreement": "The 5 values agree on its sign. They span 25 kJ/mol, or 5% of ωB97M-V's.", "its_parts_kJ_per_mol": {"ωB97M-V electronic energy": 485.9, "spin–orbit shift": -1.2, "PBE0-D3(BJ) zero-point energy": -15.8, "heating to 298 K": 2.1}, "PBE0-D3(BJ)_entropy_at_298_K_J_per_mol_K": 185, "ωB97M-V_Gibbs_energy_at_1_bar_kJ_per_mol": {"298 K": 416, "500 K": 377, "700 K": 338}, "D3(BJ)_dispersion's_part_of_PBE0's_value_kJ_per_mol": 8.2}, "the_broken_bond_in_PBE0-D3(BJ)": {"ligand": "OMe", "distances_Å": {"Ta–O": 1.887}, "bond_order": 0.94, "relaxed_force_constant_N_per_m": 415, "ligand's_intrinsic_charge_e": -0.36, "ligand's_Bader_charge_e": -0.6, "electronic_energy_to_part_the_unrelaxed_fragments_kJ_per_mol": 494, "their_relaxation_afterwards_kJ_per_mol": {"the rest": -16, "the ligand": -5}}, "ceilings_on_the_rate": {"method": "A rough ceiling, as no path was searched: the equilibrium constant, times the rate at which the two products would rejoin if every collision of hard spheres 5 Å across did so, and at most kT/h. A barrier to rejoining, a change of spin or the need to line up makes the real rate lower, perhaps by powers of ten. It's the forward rate alone, in the high-pressure limit, so a small molecule at a reactor's pressure can be far slower, and a surface far faster. The rates aren't checked against measurements, and an error of 10 kJ/mol changes one 8-fold at 300 °C. The methods share their entropies, whose error can be tenfold too, and isn't in the spread.", "200 °C": {"log10_of_the_rate_per_s": {"ωB97M-V": -32.3, "PBE0-D3(BJ)": -30.9, "r²SCAN-D4": -31.0, "ωB97M(2)": -33.1, "CCSD(T)": -33.7}, "spread_across_methods_in_powers_of_ten": 2.8, "in_ωB97M-V": {"set_by": "the products' parting", "ΔH_kJ_per_mol": 470, "log10_of_the_prefactor_of_exp(−ΔH/RT)_per_s": 19.5}}, "300 °C": {"log10_of_the_rate_per_s": {"ωB97M-V": -23.2, "PBE0-D3(BJ)": -22.1, "r²SCAN-D4": -22.2, "ωB97M(2)": -23.9, "CCSD(T)": -24.4}, "spread_across_methods_in_powers_of_ten": 2.3, "in_ωB97M-V": {"set_by": "the products' parting", "ΔH_kJ_per_mol": 469, "log10_of_the_prefactor_of_exp(−ΔH/RT)_per_s": 19.5}}, "400 °C": {"log10_of_the_rate_per_s": {"ωB97M-V": -16.9, "PBE0-D3(BJ)": -15.9, "r²SCAN-D4": -16.0, "ωB97M(2)": -17.4, "CCSD(T)": -17.8}, "spread_across_methods_in_powers_of_ten": 2.0, "in_ωB97M-V": {"set_by": "the products' parting", "ΔH_kJ_per_mol": 468, "log10_of_the_prefactor_of_exp(−ΔH/RT)_per_s": 19.4}}}, "species": [{"species": "TaO(OMe)3", "name": "trimethoxooxotantalum", "formula": "C3H9O4Ta", "spin": "singlet", "starts_relaxed": {"by the learned potential": 32, "by DFT, until clearly higher": 1}, "in_PBE0-D3(BJ)": {"bonds_to_the_centre": [{"ligand": "O", "count": 1, "distances_Å": {"Ta–O": 1.722}, "bond_order": 1.88, "relaxed_force_constant_N_per_m": 834, "ligand's_intrinsic_charge_e": -0.68}, {"ligand": "OMe", "count": 3, "distances_Å": {"Ta–O": 1.887}, "bond_order": 0.94, "relaxed_force_constant_N_per_m": 415, "ligand's_intrinsic_charge_e": -0.36}], "angles_degrees": {"O–Ta–O": [108, 109, 110, 111]}, "centre's_charge_e": {"intrinsic": 1.77, "Bader": 2.85}, "dipole_moment_D": 1.3, "highest_filled_level_eV": -8.19, "orbital_gap_eV": 7.88, "zero_point_energy_kJ_per_mol": 337.1, "entropy_at_298_K_J_per_mol_K": 466, "strongest_harmonic_infrared_bands_[cm⁻¹,km/mol]": [[562, 277], [1165, 895], [1192, 384], [3024, 253], [3101, 152]], "atoms_Å": "Ta 0.000 0.000 0.000; O 0.650 0.294 -1.567; C 2.013 1.957 1.352; O 0.960 1.040 1.247; H 1.647 2.889 1.789; H 2.791 1.551 2.003; H 2.448 2.172 0.372; C -2.829 1.012 -0.826; O -1.822 0.493 -0.005; H -2.457 1.200 -1.837; H -3.660 0.304 -0.881; H -3.201 1.950 -0.406; C 0.669 -3.040 -0.141; O 0.186 -1.837 0.388; H -0.145 -3.766 -0.209; H 1.093 -2.891 -1.138; H 1.442 -3.447 0.515"}}, {"species": "TaO(OMe)2", "name": "dimethoxooxotantalum", "formula": "C2H6O3Ta", "spin": "doublet", "⟨S²⟩_in_ωB97M-V": 0.753, "starts_relaxed": {"by the learned potential": 32, "by DFT, until clearly higher": 1}, "in_PBE0-D3(BJ)": {"bonds_to_the_centre": [{"ligand": "O", "count": 1, "distances_Å": {"Ta–O": 1.719}, "bond_order": 1.93, "relaxed_force_constant_N_per_m": 828, "ligand's_intrinsic_charge_e": -0.67}, {"ligand": "OMe", "count": 2, "distances_Å": {"Ta–O": 1.881}, "bond_order": 0.98, "relaxed_force_constant_N_per_m": 418, "ligand's_intrinsic_charge_e": -0.35}], "angles_degrees": {"O–Ta–O": [116, 125]}, "centre's_charge_e": {"intrinsic": 1.38, "Bader": 2.28}, "centre's_intrinsic_spin_population": 1.07, "dipole_moment_D": 3.01, "highest_filled_level_eV": -5.85, "orbital_gap_eV": 3.69, "zero_point_energy_kJ_per_mol": 225.9, "entropy_at_298_K_J_per_mol_K": 418, "strongest_harmonic_infrared_bands_[cm⁻¹,km/mol]": [[994, 190], [1179, 232], [1193, 548], [3029, 156], [3108, 89]], "atoms_Å": "Ta 0.000 0.000 0.000; O 1.277 0.232 -1.128; C -2.608 0.817 -1.630; O -1.721 0.437 -0.619; H -2.071 1.128 -2.530; H -3.225 1.649 -1.281; H -3.265 -0.020 -1.880; C 1.167 -2.150 2.037; O 0.361 -1.200 1.402; H 2.155 -2.203 1.573; H 0.694 -3.134 1.981; H 1.283 -1.882 3.089"}}, {"species": "OMe", "name": "methoxyl radical", "formula": "CH3O", "smiles": "C[O]", "spin": "doublet", "⟨S²⟩_in_ωB97M-V": 0.754}], "run_times": ["search over shapes, conformers and spins, with the learned potential OrbMol-v2, 3 runs (5 to 17 atoms): 16 to 83 s each on 4 vCPUs (AMD EPYC).", "PBE0-D3(BJ) relaxations and vibrations, in the DFT code, 2 runs (12 to 17 atoms): 341 to 381 s each on 8 vCPUs (AMD EPYC).", "single points in four functionals, with PBE0's charges and bond orders, in the DFT code, 2 runs (12 to 17 atoms): 165 to 183 s each on 8 vCPUs (AMD EPYC).", "PBE0-D3(BJ) relaxations and vibrations, in the DFT code (5 atoms): 26 s on 4 vCPUs (AMD EPYC).", "single points in four functionals, with PBE0's charges and bond orders, in the DFT code (5 atoms): 17 s on 4 vCPUs (AMD EPYC).", "PBE0 single points without and with spin–orbit coupling, in the DFT code (17 atoms): 20 s on 8 vCPUs (AMD EPYC).", "CCSD(T) in a triple-zeta basis, and MP2 in a quadruple-zeta one, in the DFT code (17 atoms): 341 s on 32 vCPUs (Intel Xeon).", "PBE0 single points without and with spin–orbit coupling, in the DFT code, 2 runs (5 to 12 atoms): 7 to 88 s each on 4 vCPUs (AMD EPYC).", "CCSD(T) in a triple-zeta basis, and MP2 in a quadruple-zeta one, in the DFT code (12 atoms): 840 s on 16 vCPUs (AMD EPYC).", "CCSD(T) in a triple-zeta basis, and MP2 in a quadruple-zeta one, in the DFT code (5 atoms): 16 s on 4 vCPUs (AMD EPYC).", "PBE0-D3(BJ) single points of the two unrelaxed fragments, in the DFT code (12 atoms): 25 s on 4 vCPUs (AMD EPYC)."]}